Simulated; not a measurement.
{"formula": "Ba3Lu2O5F2", "space_group": "I4/mmm", "property": "band gap", "method": {"name": "HSE06, without phonons or spin–orbit coupling, but for the values that name the coupling", "program": "dft", "known_error": "In our tests on crystals other than halides to which it gave 4 to 6 eV, HSE06 missed 14 measured band gaps by 0.4 eV on average, nearly always too narrow, and 28 edges of absorption by as much, either way."}, "notes": ["The change that spin–orbit coupling makes to the gap is from HSE06 made self-consistent with it.", "Coordinates of k are in the reciprocal axes of the conventional cell."], "structure": {"cell": {"a": 4.319, "c": 22.347}, "sites": [["Ba", "2a", 0, 0, 0], ["Ba", "4e", 0, 0, 0.1762], ["Lu", "4e", 0, 0, 0.4061], ["O", "2b", 0, 0, 0.5], ["O", "8g", 0, 0.5, 0.1055], ["F", "4e", 0, 0, 0.2966]], "relaxed_in": "r²SCAN", "starting_structure": "a calculated one, made by putting other elements into a structure from the Materials Project or the Crystallography Open Database and relaxing it with the learned potential PET-OMat"}, "values": {"band_gap_eV": 5.11, "gap_type": "direct", "valence_top_at": "Γ", "conduction_bottom_at": "Γ", "least_direct_gap_eV": 5.11, "band_gap_with_spin_orbit_eV": 5.02, "least_direct_gap_with_spin_orbit_eV": 5.02}, "ground_state": {"method": "r²SCAN", "program": "dft", "energy_above_hull_meV_per_atom": 1, "band_gap_eV": 3.88, "magnetic_order": "none"}, "notes_on_the_results": {"notes": ["The valence bands are as high at the zone-boundary point k = (0, 0, 1), to within 0.01 eV."]}, "run_times": {"this_property": ["HSE06 single point with band energies (12 atoms, 25 k-points, bands at 2 k-points): 11 s on 16 vCPUs (AMD EPYC).", "r²SCAN+SOC single point with band energies (12 atoms, 49 k-points, with a search for the band edges over many further k-points): 13 s on 16 vCPUs (AMD EPYC).", "HSE06+SOC single point with band energies (12 atoms, 25 k-points, bands at 1 k-point): 53 s on 16 vCPUs (AMD EPYC).", "Together these used 21 vCPU-minutes."]}}